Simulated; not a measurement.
{"step": "the O vacancy + H₂ → 2 H on its cations", "site": "a vacancy of O", "place": "1.1 Å into the amorphous HfO₂ from interface 2, the first interface of SiO₂ with HfO₂", "stack": "HfO₂/SiO₂ on Si(001)", "series": ["the reactions of one O vacancy (at O183, a vacancy of O) in a stack of HfO₂/SiO₂ on Si(001), by the reagent", "the step the O vacancy + H₂ → 2 H on its cations, at the O vacancy of amorphous HfO₂ in a stack of HfO₂/SiO₂ on Si(001), by its depth at interface 2, the first interface of SiO₂ with HfO₂"], "model": "The clean cell has 289 atoms and is 10.9 × 10.9 Å in the plane. It repeats 16 Å of Si, 6 Å of amorphous SiO₂, 10 Å of amorphous HfO₂ and 6 Å of amorphous SiO₂, with no vacuum. The cell is a periodic stack of 16 Å of Si(001), at its own r²SCAN lattice in the plane, and 10 Å of amorphous HfO₂, of about 9.5 g/cm³, with 6 Å of amorphous SiO₂ between them on each side. The channel's two faces have 24 Si–O and 4 Si–H bonds, and 2 Si–Si between their own atoms. The film has just enough oxygen to close every shell. The learned potentials NEP89 and PET-MAD melted the film and cooled it over about 160 ps, with restraints that kept the faces' chosen bonds, the layers and a small dipole, and kept it from crystallising. It was chosen from several such quenches for a clean gap and a weak field in the channel, in r²SCAN. r²SCAN made and undid 24 defects in it, to let it settle, and relaxed its atoms and its period. A real interface has many local structures, and this is only one model.", "method": "Plane-wave PAW DFT in our DFT code, with waves that fade out about a cutoff of 510 eV and end at 561, the one k-point (¼, ¼, ¼) and 0.01 eV of Gaussian smearing. A model of springs sketched routes for this step, with its possible partners and the sides from which they meet. A learned potential followed those, and proposed 2 routes. The meta-GGA r²SCAN took a single point at each one's top, and relaxed the ends of each, with all atoms free in a fixed lattice. It ran a climbing-image nudged elastic band of five inner images on 1 of them. The screened hybrid HSE06 then relaxed that route's ends and band again. The values in the double range-separated hybrid HISS are single points on HSE06's structures. The values in r²SCAN+rVV10 and the GGA RPBE are single points on r²SCAN's structures. The periodic images of each stage's fitted dipole are removed by this study's own model of layered dielectrics. Every functional's start, top and end were solved with a search for lower electronic states. This is one step at one site of one model, and another mechanism can be lower. The energies have no vibrations, tunnelling or temperature.", "known_errors": "Against 10 measured activation energies of H₂'s reaction with dangling bonds and of the H's loss, with zero-point terms, HSE06 was 0.35 eV off on average (16% of their size). That missed our marks, but beat predicting no change between like cases. The others' mean misses were: HISS 0.36 eV (17%), r²SCAN 0.39 eV (18%). At the Si and Ge of a channel, its barriers counted from H₂ in the gas were on average 0.33 eV too low (21%), and its energies to free an H atom 0.48 eV too high (18%). Some of the measured barriers count from H₂ dissolved in the oxide, which could move that first error by 0.1 eV (6%) either way. Those are all in Si, SiGe, SiC or SiO₂, and no other material's, passivant's or step's energy was checked. In 162 cases drawn at random, a wider search from another seed found a top over 0.1 eV lower in r²SCAN for 11, by up to 1.05 eV (65% of its barrier). In 124 cases, VASP's r²SCAN barrier on the same structures differed by 0.01 eV on average (0.9%). A site alone was relaxed once from the clean stack's structure, with no search for lower forms. ", "notes": ["In HSE06 and r²SCAN the start reacted as it relaxed, so it was relaxed again with Hf285–H291, Hf260–H290 and Hf245–H290 held apart, at about a learned potential's distance. It is no minimum, and energies that count from it depend on that distance.", "In HSE06 and r²SCAN the start's H₂ is stretched, so it is bound to the site and not free.", "In HSE06 and r²SCAN the program warned that the band's barrier is doubtful.", "In HSE06 and r²SCAN no point of the path is higher than its start, which stands for the top."], "conventions": "The reaction energy is the end's less the start's. Each is this route's own local minimum, with the reactants or the products side by side, and their lowest form can lie well under it. Atoms keep their numbers in the clean stack, but for added ones and the site's own H, which follow those, and z runs across the layers. Each near atom is given in one periodic image, so a bond may cross the cell's edge. An IAO charge is an atom's charge in our DFT code's intrinsic atomic orbitals.", "bonds_in_HSE06": {"broken": ["H290–H291"], "formed": ["Hf245–H290", "Hf253–H291", "Hf285–H290", "Hf285–H291"]}, "barrier_eV": {"HSE06": 0.0, "HISS": 0.0, "r²SCAN": 0.0, "r²SCAN+rVV10": 0.0, "RPBE": 0.0}, "reverse_barrier_eV": {"HSE06": 2.48, "HISS": 2.62, "r²SCAN": 2.48, "r²SCAN+rVV10": 2.49, "RPBE": 2.31}, "reaction_energy_eV": {"HSE06": -2.48, "HISS": -2.62, "r²SCAN": -2.48, "r²SCAN+rVV10": -2.49, "RPBE": -2.31}, "eV over the neutral site alone and H₂ in the gas": {"start": {"HSE06": 0.82, "HISS": 0.84, "r²SCAN": 0.7, "r²SCAN+rVV10": 0.63, "RPBE": 0.98}, "top": {"HSE06": 0.82, "HISS": 0.84, "r²SCAN": 0.7, "r²SCAN+rVV10": 0.63, "RPBE": 0.98}, "end": {"HSE06": -1.67, "HISS": -1.78, "r²SCAN": -1.78, "r²SCAN+rVV10": -1.86, "RPBE": -1.33}}, "agreement_of_the_functionals": {"spread_of_the_barrier": "0.00 eV, where HSE06's barrier is 0.00 eV", "all_give_the_reaction_energy_one_sign": true}, "paths": {"HSE06": {"distance_along_it_angstrom": [0.0, 0.61, 1.16, 1.76, 2.31, 2.77, 3.3], "uncorrected_energy_eV": [0.0, -0.11, -1.13, -1.97, -2.3, -2.43, -2.48], "lengths_angstrom": {"Hf245–H290": [2.68, 2.43, 2.2, 2.04, 2.05, 2.08, 2.08], "Hf253–H291": [3.78, 3.4, 3.03, 2.49, 2.11, 2.01, 2.0], "Hf260–H290": [2.42, 2.07, 1.97, 1.98, 2.03, 2.14, 2.33], "Hf285–H290": [3.27, 3.17, 3.23, 3.17, 2.82, 2.43, 2.16], "Hf285–H291": [2.56, 2.29, 2.01, 1.96, 2.01, 2.0, 2.0], "H290–H291": [0.8, 0.98, 1.49, 1.94, 2.0, 1.91, 1.88]}}, "r²SCAN": {"distance_along_it_angstrom": [0.0, 0.54, 1.11, 1.7, 2.26, 2.79, 3.28], "uncorrected_energy_eV": [0.0, -0.09, -1.03, -1.89, -2.26, -2.43, -2.48], "lengths_angstrom": {"Hf245–H290": [2.68, 2.45, 2.23, 2.04, 2.05, 2.08, 2.08], "Hf253–H291": [3.77, 3.43, 3.05, 2.55, 2.12, 2.01, 2.01], "Hf260–H290": [2.42, 2.11, 1.98, 1.97, 2.03, 2.17, 2.33], "Hf285–H290": [3.27, 3.15, 3.21, 3.14, 2.81, 2.35, 2.14], "Hf285–H291": [2.56, 2.31, 2.02, 1.95, 2.0, 1.99, 1.99], "H290–H291": [0.8, 0.95, 1.45, 1.87, 2.0, 1.9, 1.89]}}}, "hydrogen's_vibrations_in_r²SCAN": {"moving_atoms_with_all_others_held": ["H290", "H291"], "harmonic_modes_per_cm": {"start": [285, 408, 567, 922, 1248, 3308], "top": [285, 408, 567, 922, 1248, 3308], "end": [787, 920, 1010, 1174, 1492, 1550], "H₂ in the gas": [4437]}, "zero_point_energy_to_add_eV": {"barrier": {"H": 0.0, "D": 0.0}, "top_over_H₂_in_the_gas": {"H": 0.14, "D": 0.1}, "reverse_barrier": {"H": -0.012, "D": -0.009}, "reaction_energy": {"H": 0.012, "D": 0.009}}}, "electrons_in_HSE06": {"gap of Si, eV": 1.13, "start": {"iao_charges": {"H290": 0.09, "H291": -0.08, "Hf285": 1.29, "Hf260": 1.37, "Hf245": 1.43}, "localised orbitals over the valence edge of Si": [{"eV": 0.47, "spin": "both", "filling": 1.0, "largest_shares": {"Hf253": 0.17, "H291": 0.15, "Hf285": 0.15, "Hf260": 0.13}}]}, "top": {"iao_charges": {"H290": 0.09, "H291": -0.08, "Hf285": 1.29, "Hf260": 1.37, "Hf245": 1.43}, "localised orbitals over the valence edge of Si": [{"eV": 0.47, "spin": "both", "filling": 1.0, "largest_shares": {"Hf253": 0.17, "H291": 0.15, "Hf285": 0.15, "Hf260": 0.13}}]}, "end": {"iao_charges": {"H290": -0.3, "H291": -0.26, "Hf285": 1.41, "Hf260": 1.55, "Hf245": 1.43}, "localised orbitals over the valence edge of Si": [{"eV": -2.56, "spin": "both", "filling": 1.0, "largest_shares": {"H290": 0.23, "H291": 0.2, "O231": 0.09, "O259": 0.08}}]}}, "ends_in_HSE06": {"start": [{"atom": "H290", "bonds_angstrom": {"H291": 0.801}}, {"atom": "H291", "bonds_angstrom": {"H290": 0.801, "Hf260": 2.182}, "bond_angles_degrees": [97.8]}, {"atom": "Hf285", "bonds_angstrom": {"O151": 2.056, "O231": 2.07, "O234": 2.101, "O179": 2.143, "O225": 2.214, "O132": 2.303}}, {"atom": "Hf260", "bonds_angstrom": {"O221": 1.928, "O190": 2.021, "O259": 2.083, "H291": 2.182, "O249": 2.239, "O158": 2.264}}, {"atom": "Hf245", "bonds_angstrom": {"O218": 1.904, "O234": 2.023, "O158": 2.054, "O284": 2.086, "O265": 2.152}}], "end": [{"atom": "H290", "bonds_angstrom": {"Hf245": 2.084, "Hf285": 2.157, "Hf260": 2.33}, "bond_angles_degrees": [102.0, 104.9, 116.6]}, {"atom": "H291", "bonds_angstrom": {"Hf285": 2.0, "Hf253": 2.004, "Hf260": 2.069}, "bond_angles_degrees": [101.7, 113.0, 139.5]}, {"atom": "Hf285", "bonds_angstrom": {"H291": 2.0, "O151": 2.078, "O179": 2.098, "O231": 2.121, "H290": 2.157, "O234": 2.161, "O225": 2.242, "O132": 2.295}}, {"atom": "Hf260", "bonds_angstrom": {"O221": 1.925, "O190": 2.002, "H291": 2.069, "O259": 2.095, "O249": 2.217, "O158": 2.226, "H290": 2.33}}, {"atom": "Hf245", "bonds_angstrom": {"O218": 1.955, "O234": 2.046, "O284": 2.064, "H290": 2.084, "O158": 2.097, "O265": 2.158}}]}, "near_atoms_in_HSE06_angstrom": {"start": {"H291": [0.0, 0.0, 0.0], "H290": [-0.06, 0.71, -0.36], "Hf260": [-1.76, -0.93, -0.88], "Hf245": [-1.07, 0.81, 2.11], "Hf285": [1.34, -1.59, 1.5], "O234": [0.84, 0.22, 2.44], "O221": [-0.68, -0.59, -2.44], "O249": [-2.21, 1.26, -0.74], "O264": [0.98, 2.46, -0.51], "O158": [-2.48, -0.36, 1.19], "O143": [2.58, 0.45, -0.98], "Si135": [2.45, 1.94, -0.36], "O132": [2.3, -2.16, -0.51], "O284": [-0.01, 2.61, 2.0], "Si271": [3.31, -0.91, -0.5], "O179": [-0.35, -2.28, 2.63], "O259": [-1.57, -3.0, -1.1], "O225": [3.34, -0.7, 1.15], "Hf253": [-0.94, -3.53, 0.97], "Si269": [-2.26, 2.71, -1.5], "O163": [-1.14, 3.64, -0.94], "O231": [1.16, -3.61, 1.06], "O190": [-3.65, -0.86, -1.59], "O265": [-2.74, 2.17, 2.11], "Hf230": [-3.85, 1.39, 0.59], "Hf176": [1.63, 2.03, 3.26], "O218": [-1.61, 0.71, 3.93], "O151": [2.23, -2.32, 3.2], "O195": [-3.0, -3.19, 1.2], "O121": [-0.33, -4.97, -0.5]}, "top, those over 0.1 Å from the start": {}, "end, those over 0.1 Å from the start": {"H291": [-0.31, -1.93, 0.25], "H290": [-0.05, -0.07, 0.45], "Hf285": [1.24, -1.49, 1.44], "O234": [0.84, 0.22, 2.69], "O249": [-2.13, 1.23, -0.68], "O179": [-0.41, -2.2, 2.54], "Hf253": [-0.94, -3.66, 1.03], "O151": [2.19, -2.24, 3.13]}}, "run_times": ["r²SCAN relaxation in our DFT code (289 atoms): 156 s on 16 vCPUs (AMD EPYC).", "r²SCAN single point with a search for lower states in our DFT code, 4 runs (288 to 290 atoms): 184 to 1,735 s each on 32 vCPUs (AMD EPYC, Intel Xeon).", "sketches of the reaction's routes from a model of springs: 4 s on 2 vCPUs (AMD EPYC).", "searches for saddles and their ends with a learned potential, and not DFT (290 atoms): 58 s on one shared H100.", "r²SCAN single point in our DFT code, 2 runs (290 atoms): 77 to 188 s each on 16 vCPUs (AMD EPYC, Intel Xeon).", "r²SCAN relaxation of a reaction's end in our DFT code, 7 runs (288 to 290 atoms): 222 to 1,279 s each on 16 vCPUs (AMD EPYC, AMD EPYC 9755, AMD EPYC 9R45, Intel Xeon, Intel Xeon Platinum 8488C).", "r²SCAN elastic band in our DFT code (290 atoms): 958 s on 32 vCPUs (Intel Xeon).", "HSE06 relaxation in our DFT code (289 atoms): 481 s on 32 vCPUs (AMD EPYC).", "HSE06 single point with a search for lower states in our DFT code, 4 runs (288 to 290 atoms): 74 to 89 s each on one H100.", "HSE06 relaxation of a reaction's end in our DFT code, 4 runs (288 to 290 atoms): 23 to 61 s each on one H100.", "HSE06 elastic band in our DFT code (290 atoms): 131 s on one H100.", "HISS single point with a search for lower states in our DFT code, 3 runs (288 to 290 atoms): 98 to 134 s each on one H100.", "HISS single point with a search for lower states in our DFT code (289 atoms): 100 s on one H200.", "RPBE single point with a search for lower states in our DFT code, 3 runs (289 to 290 atoms): 114 to 280 s each on 32 vCPUs (AMD EPYC, AMD EPYC 9755).", "RPBE single point with a search for lower states in our DFT code (288 atoms): 20 s on one H100.", "r²SCAN+rVV10 single point with a search for lower states in our DFT code, 4 runs (288 to 290 atoms): 104 to 792 s each on 32 vCPUs (AMD EPYC, Intel Xeon).", "r²SCAN displacements of hydrogen in our DFT code, 2 runs (290 atoms): 1,140 to 1,320 s each on 16 vCPUs (Intel Xeon, Intel Xeon 6975P-C)."]}